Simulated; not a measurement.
{"material": "amorphous Hf₅₀Ti₃₂La₁₈ oxide", "family": "amorphous high-κ oxides", "design": {"base": "Hf", "second": "Ti", "second_percent": 32, "third": "La", "third_percent": 18, "fourth": null, "fourth_percent": 0, "nitrogen": 0}, "nominal_atomic_percent": {"Hf": 17.18, "La": 6.19, "O": 65.64, "Ti": 11.0}, "method": "One cell of this glass, which learned potentials quenched from the melt and DFT then relaxed. One cell's values scatter about the glass's. Springs kept the hot anions from pairing. So fast a quench leaves more disorder than a real glass has, and the composition may really crystallise or unmix. VASP then calculated the cells in r²SCAN+rVV10 at one k-point, without spin. A cell counts as relaxed if no force is over 0.15 eV/Å. A learned potential proposes how the ions follow a strain or a field, and directions in which it slides are pinned. That can leave one cell's modulus a fifth too high. The moduli are Voigt's averages, an upper bound. Neighbours are counted within 1.32 times the cation's usual distance to its three nearest anions, and their means are over the cations. The mean bond length averages each kind of bond's median. The formation energy is from the elements' crystals and molecules, whose runs had their own cutoff and k-meshes, with no correction. The electrons' responses are plain r²SCAN's. The spectrum is of independent electrons on a finer mesh, with the empty bands raised by HSE06's shift. Tauc's line is fitted where α is 30,000 to 200,000 per cm, and no gap is given where it ends well below the cells' lowest transitions. The index is at 633 nm, from ε∞ in a finite field, with that spectrum's dispersion.", "check_against_measurements": {"summary": "Against measurements on dense films and bulk glasses of oxides and oxynitrides, this method's mean error, and its root-mean-square error in a change, were: density 1% low and 5% (45 cases); Young's modulus 18% low and 21% (29 cases); index 1% high and 3% (34 cases); dielectric constant κ 3% low and 37% (76 cases); Tauc gap 13% low and 23% (31 cases, and 1 with no value). Over amorphous materials of all sorts, they were 1% high and 2% for 50 bond lengths, and 1% high and 13% for 53 coordination numbers. No formation energy or thermal conductivity was compared.", "properties": {"density": {"bar": "met", "least_change_taken_as_resolved": "12%"}, "Young's modulus": {"bar": "missed, with an error in a change of 21% (23% among films), against a bar of 11% and 64% for predicting no change", "least_change_taken_as_resolved": "26%"}, "refractive index": {"bar": "missed, with an error in a change of 4.1% among films, against a bar of 3.5% and 19% for predicting no change", "least_change_taken_as_resolved": "7%"}, "dielectric constant κ": {"bar": "missed, with an error in a change of 37% (45% among films), against a bar of 15% and 90% for predicting no change", "least_change_taken_as_resolved": "57%"}, "Tauc gap": {"bar": "missed, with an error in a change of 23%, against a bar of 9% and 39% for predicting no change", "least_change_taken_as_resolved": "26%"}, "mean bond length": {"bar": "missed, with an error in a change of 2.7% among films, against a bar of 2% and 22% for predicting no change", "least_change_taken_as_resolved": "4%"}, "mean coordination number": {"bar": "missed, with an error in a change of 13% (15% among films), against a bar of 10% and 69% for predicting no change", "least_change_taken_as_resolved": "17%"}}}, "atoms_in_the_cell": {"Hf": 17, "La": 6, "O": 65, "Ti": 11}, "density_g_per_cm3": 7.205, "youngs_modulus_gpa": 124.902, "mean_coordination": 6.294, "mean_bond_length_angstrom": 2.159, "formation_energy_ev_per_atom": -3.605, "static_dielectric_constant": 23.109, "refractive_index": 2.169, "tauc_gap_ev": 4.474, "bulk_modulus_gpa": 98.576, "shear_modulus_gpa": 48.456, "electronic_dielectric_constant": 4.527, "hse06_gap_between_levels_at_gamma_ev": 4.604, "failures": [], "structure_from_the_learned_potential": {"cubic_cell_side_angstrom": 10.806, "positions_angstrom": {"Hf": [[7.288, 2.637, 0.522], [5.282, 6.48, 6.415], [1.169, 5.372, 3.829], [6.154, 3.611, 4.114], [4.388, 6.399, 1.706], [9.175, 0.012, 2.887], [2.602, 2.737, 5.055], [8.118, 5.47, 7.23], [9.396, 2.947, 5.091], [5.35, 0.283, 2.179], [9.965, 1.147, 9.91], [0.562, 8.506, 1.932], [7.497, 8.355, 1.281], [7.331, 2.131, 7.416], [2.56, 1.856, 8.653], [8.819, 5.898, 2.988], [2.306, 7.472, 7.057]], "La": [[5.761, 7.35, 9.453], [0.554, 4.348, 7.763], [9.934, 8.359, 9.211], [3.776, 3.118, 1.214], [4.805, 10.444, 6.57], [2.882, 9.42, 9.744]], "O": [[3.508, 3.337, 9.609], [2.825, 5.145, 0.827], [9.674, 10.643, 8.402], [4.547, 2.692, 4.856], [10.019, 6.341, 7.482], [7.753, 9.105, 10.16], [4.792, 5.403, 8.134], [8.236, 4.317, 1.461], [8.899, 6.302, 5.187], [5.623, 9.577, 0.693], [5.73, 8.286, 5.465], [9.153, 3.634, 7.031], [3.003, 0.132, 7.885], [5.874, 3.871, 10.573], [10.549, 4.566, 2.573], [8.968, 6.731, 1.009], [4.12, 7.958, 7.724], [5.745, 1.204, 0.288], [10.647, 6.983, 3.196], [3.517, 6.466, 5.453], [2.479, 3.114, 7.02], [8.206, 4.196, 3.945], [6.196, 6.849, 0.854], [6.378, 5.069, 5.628], [5.144, 4.766, 2.643], [3.642, 7.247, 10.649], [0.496, 3.873, 5.229], [9.46, 9.155, 1.719], [7.529, 7.546, 3.207], [7.302, 2.397, 5.437], [4.77, 8.009, 2.952], [1.001, 6.611, 5.633], [2.026, 0.887, 5.005], [0.275, 10.572, 10.792], [6.985, 3.997, 8.154], [2.106, 6.025, 8.523], [2.697, 6.51, 3.011], [7.757, 1.376, 9.535], [6.293, 2.193, 2.454], [9.043, 8.538, 7.011], [5.446, 10.469, 4.127], [0.935, 7.624, 0.133], [8.357, 5.819, 9.346], [1.218, 8.628, 8.19], [2.852, 9.074, 5.626], [9.371, 3.163, 10.572], [1.91, 8.721, 3.484], [8.864, 1.236, 1.197], [0.787, 2.218, 1.232], [7.247, 10.095, 2.414], [10.76, 9.336, 5.467], [7.271, 0.076, 7.056], [5.354, 9.922, 8.912], [0.442, 10.53, 2.883], [6.903, 7.018, 7.496], [8.303, 9.959, 4.652], [2.386, 3.835, 3.403], [2.286, 9.541, 1.21], [0.219, 5.233, 10.208], [0.599, 2.139, 8.893], [3.419, 0.955, 2.25], [5.35, 2.074, 7.88], [2.712, 0.93, 10.531], [9.652, 1.188, 6.026], [9.788, 1.95, 3.359]], "Ti": [[1.386, 10.034, 4.685], [3.422, 7.851, 4.149], [10.066, 2.925, 1.751], [1.781, 0.459, 1.266], [8.996, 10.387, 6.621], [10.081, 7.444, 5.894], [1.942, 6.144, 10.38], [6.742, 9.07, 4.162], [6.486, 10.579, 10.052], [5.182, 3.773, 8.831], [9.237, 5.187, 10.732]]}}, "structure_relaxed_by_dft": {"cubic_cell_side_angstrom": 10.779, "positions_angstrom": {"Hf": [[7.269, 2.635, 0.535], [5.251, 6.462, 6.389], [1.172, 5.372, 3.813], [6.143, 3.598, 4.112], [4.383, 6.396, 1.686], [9.154, 0.011, 2.891], [2.589, 2.741, 5.039], [8.083, 5.455, 7.186], [9.374, 2.935, 5.073], [5.349, 0.28, 2.182], [9.944, 1.123, 9.911], [0.561, 8.497, 1.914], [7.477, 8.346, 1.285], [7.331, 2.133, 7.414], [2.548, 1.849, 8.639], [8.793, 5.883, 2.974], [2.286, 7.456, 7.019]], "La": [[5.77, 7.339, 9.416], [0.547, 4.329, 7.742], [9.909, 8.293, 9.2], [3.771, 3.111, 1.214], [4.792, 10.426, 6.551], [2.864, 9.391, 9.725]], "O": [[3.486, 3.346, 9.591], [2.797, 5.135, 0.831], [9.655, 10.602, 8.397], [4.537, 2.684, 4.866], [9.987, 6.326, 7.456], [7.73, 9.067, 10.125], [4.778, 5.39, 8.098], [8.201, 4.315, 1.456], [8.867, 6.283, 5.166], [5.628, 9.549, 0.7], [5.702, 8.266, 5.443], [9.12, 3.617, 7.015], [2.984, 0.129, 7.86], [5.85, 3.852, 10.551], [10.526, 4.553, 2.562], [8.949, 6.714, 0.995], [4.105, 7.93, 7.685], [5.734, 1.194, 0.287], [10.62, 6.971, 3.175], [3.494, 6.445, 5.409], [2.466, 3.1, 7.009], [8.192, 4.181, 3.927], [6.192, 6.829, 0.847], [6.372, 5.051, 5.62], [5.131, 4.766, 2.651], [3.646, 7.214, 10.614], [0.499, 3.865, 5.209], [9.425, 9.129, 1.729], [7.511, 7.526, 3.201], [7.293, 2.39, 5.426], [4.771, 8.008, 2.928], [0.99, 6.582, 5.616], [2.038, 0.884, 4.987], [0.281, 10.508, 0.01], [6.964, 3.993, 8.14], [2.1, 6.007, 8.482], [2.682, 6.519, 2.971], [7.749, 1.375, 9.512], [6.276, 2.189, 2.447], [8.994, 8.504, 6.996], [5.429, 10.451, 4.128], [0.95, 7.609, 0.126], [8.325, 5.838, 9.31], [1.205, 8.604, 8.165], [2.84, 9.054, 5.609], [9.346, 3.155, 10.551], [1.891, 8.7, 3.484], [8.841, 1.222, 1.188], [0.792, 2.204, 1.226], [7.229, 10.082, 2.428], [10.729, 9.318, 5.485], [7.259, 0.077, 7.045], [5.318, 9.878, 8.904], [0.442, 10.504, 2.884], [6.878, 7.002, 7.449], [8.302, 9.915, 4.644], [2.396, 3.844, 3.383], [2.311, 9.518, 1.235], [0.207, 5.23, 10.162], [0.589, 2.135, 8.896], [3.417, 0.967, 2.264], [5.341, 2.066, 7.866], [2.71, 0.932, 10.515], [9.642, 1.175, 6.003], [9.766, 1.941, 3.345]], "Ti": [[1.381, 10.012, 4.691], [3.412, 7.845, 4.117], [10.049, 2.919, 1.742], [1.804, 0.458, 1.289], [8.988, 10.355, 6.626], [10.042, 7.431, 5.878], [1.945, 6.124, 10.341], [6.732, 9.048, 4.163], [6.473, 10.556, 10.015], [5.157, 3.762, 8.804], [9.202, 5.177, 10.689]]}}, "run_times": ["melt and quench on the learned potential PET-MAD-S 1.6 (with VASP's single points, to correct its pressure), 6 runs (99 atoms): 7,313 to 14,663 s each on 4 vCPUs (AMD EPYC).", "r²SCAN+rVV10 relaxation in VASP, 6 runs (99 atoms): 715 to 3,527 s each on 16 vCPUs (AMD EPYC, Intel Xeon).", "r²SCAN response to a field in VASP, 4 runs (99 atoms): 2,209 to 3,657 s each on 16 vCPUs (AMD EPYC, Intel Xeon).", "r²SCAN+rVV10 force constants in VASP, 4 runs (99 atoms): 822 to 1,049 s each on 16 vCPUs (AMD EPYC, Intel Xeon).", "r²SCAN+rVV10 elastic constants in VASP, 5 runs (99 atoms): 1,598 to 2,086 s each on 16 vCPUs (AMD EPYC, Intel Xeon).", "HSE06 levels in VASP, 4 runs (99 atoms): 238 to 597 s each on 16 vCPUs (AMD EPYC).", "r²SCAN optical spectrum in VASP, 4 runs (99 atoms): 1,094 to 1,331 s each on 16 vCPUs (AMD EPYC).", "r²SCAN+rVV10 elastic constants in VASP, with no result: 2,387 s on 16 vCPUs (AMD EPYC)."]}